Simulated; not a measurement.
{"reaction": "SiH3(NMe2) → SiH2 + HNMe2", "what": "Reductive elimination of H–NMe2 from (dimethylamino)silane, in the gas", "ligands": {"NMe2": "dimethylamido"}, "about": "Each species is calculated as one uncharged molecule in vacuum, in its lowest form found, whatever its form in a real solid, liquid or vapour. Molecules are chosen to fill series, and some have never been made.", "series": ["Reductive elimination of H–NMe2 from MH3(NMe2), in the gas", "Reductive elimination of H–X from SiH3X, in the gas"], "method": {"program": "The DFT code, in Gaussian basis sets, with all electrons and scalar relativity (X2C).", "structures": "Shapes, conformers and spins were searched with the learned potential OrbMol-v2. The lowest few of each spin were then relaxed in PBE0-D3(BJ), which also gave the harmonic vibrations. That used x2c-TZVPPall on C and H, and the energies' basis on other atoms.", "energies": "Single points on those structures, each with a search for lower electronic states, in x2c-TZVPPall (quadruple zeta from K on) with added diffuse functions, and with no counterpoise correction. Open shells are unrestricted, and so is a singlet where that lowers it. Each species has the spin that is lowest in ωB97M-V, which is the main method. ωB97M(2) is a double hybrid.", "CCSD(T)": "On restricted Hartree–Fock orbitals, in x2c-TZVPPall, plus MP2's change on going to x2c-QZVPPall with added diffuse functions. Hf to Hg instead have cc-pwCVTZ-PP and cc-pwCVQZ-PP, with core potentials. The valence is correlated, with any shells just under it, and the rest is frozen. It isn't extrapolated to a complete basis.", "thermal_terms": "An ideal gas at 1 bar, of rigid rotors with PBE0-D3(BJ)'s unscaled harmonic vibrations. The entropy of modes under about 100 cm⁻¹ is damped by Grimme's formula. Only one conformer counts, so entropies and free energies of floppy molecules are rough. All the methods share these terms, and the spin–orbit shift.", "charges_and_bond_orders": "Intrinsic charges and spin populations come from the DFT code's own form of intrinsic atomic orbitals, and bond orders are Wiberg–Mayer indices in similar orbitals.", "spin_orbit_coupling": "Only degenerate radicals' first-order lowering is counted, from their PBE0 orbitals, or for a free atom from the DFT code's built-in PBE atom."}, "check_against_measurements": "This reaction counts as unchecked, as the check had too few cases like it. On 16 measured enthalpies of reductive elimination (of H2, CH4, SiH4 or a halogen, mostly from groups 13 and 14), ωB97M-V is off by a mean of 11 kJ/mol (3.7%), and passes the marks that were set beforehand.", "check_of_the_search": "Of 139 random reactions that were searched again, with 2.5 times the effort and other random starts, 0 of 263 species and 2 of 32 saddles came out over 4 kJ/mol lower. The largest fall in a barrier was 41 kJ/mol (13%). The reaction enthalpies moved by a mean of 0.1 kJ/mol (0.04%). That leaves out 1 whose repeat hadn't ended.", "products_less_reactants": {"enthalpy_at_298_K_kJ_per_mol": {"ωB97M-V": 269.1, "PBE0-D3(BJ)": 280.6, "r²SCAN-D4": 290.0, "ωB97M(2)": 274.4, "CCSD(T)": 271.5}, "agreement": "The 5 values agree on its sign. They span 21 kJ/mol, or 8% of ωB97M-V's.", "its_parts_kJ_per_mol": {"ωB97M-V electronic energy": 272.6, "spin–orbit shift": 0.0, "PBE0-D3(BJ) zero-point energy": -7.7, "heating to 298 K": 4.1}, "PBE0-D3(BJ)_entropy_at_298_K_J_per_mol_K": 152, "ωB97M-V_Gibbs_energy_at_1_bar_kJ_per_mol": {"298 K": 224, "500 K": 193, "700 K": 163}, "D3(BJ)_dispersion's_part_of_PBE0's_value_kJ_per_mol": 8.6}, "barrier": {"path": "One step, in the reactant's spin, in which a hydrogen moves from the centre to the ligand, which leaves. No other mechanism was searched, and one may be faster.", "search": "It's the lowest found in 16 tries with the learned potential OrbMol-v2, refined in PBE0-D3(BJ). Only the potential's own saddle, which lies close by, was followed downhill to both sides.", "check_against_measurements": "This reaction counts as unchecked, as the check had too few cases like it. A check on 9 measured activation energies (of β-hydride elimination from alkyls of B, Al and Ga, and of the decay of SiH4, Si2H6 and GeH4) missed its marks, as only 5 gave a saddle in PBE0. With ωB97M-V added for such saddles, 9 of the same cases give one, and ωB97M-V is off by a mean of 10 kJ/mol (6.3%), and most on Si2H6, whose saddle lies under its products. Its changes between like molecules are 83% off, and too few are clear for a verdict.", "from_the_separate_reactants_to_the_saddle_without_tunnelling": {"enthalpy_at_298_K_kJ_per_mol": {"ωB97M-V": 275.9, "PBE0-D3(BJ)": 260.7, "r²SCAN-D4": 255.6, "ωB97M(2)": 279.3, "CCSD(T)": 276.1}, "agreement": "The 5 values agree on its sign. They span 24 kJ/mol, or 9% of ωB97M-V's.", "its_parts_kJ_per_mol": {"ωB97M-V electronic energy": 284.5, "spin–orbit shift": 0.0, "PBE0-D3(BJ) zero-point energy": -8.3, "heating to 298 K": -0.4}, "PBE0-D3(BJ)_entropy_at_298_K_J_per_mol_K": 2, "ωB97M-V_Gibbs_energy_at_1_bar_kJ_per_mol": {"298 K": 275, "500 K": 275, "700 K": 274}, "D3(BJ)_dispersion's_part_of_PBE0's_value_kJ_per_mol": -0.6}, "saddle_in_PBE0-D3(BJ)": {"imaginary_wavenumber_cm⁻¹": 1540, "breaking": [{"bond": "Si–H", "length_Å": 1.606, "order": 0.62}, {"bond": "Si–N", "length_Å": 1.879, "order": 0.83}], "forming": [{"bond": "N–H", "length_Å": 1.404, "order": 0.33}], "moving_hydrogen's_intrinsic_charge_e": 0.15, "centre's_intrinsic_charge_e": 0.29, "atoms_Å": "Si 0.000 0.000 0.000; H 1.025 -0.583 0.921; H -1.078 0.986 0.666; H -0.039 -0.928 -1.182; C -2.741 -0.530 0.093; N -1.602 -0.288 0.940; C -1.617 -0.945 2.223; H -3.676 -0.330 0.622; H -2.755 -1.563 -0.279; H -2.687 0.132 -0.778; H -0.814 -0.555 2.850; H -1.463 -2.029 2.115; H -2.568 -0.775 2.737"}}, "rates": {"method": "Transition-state theory for this one path, with no tunnelling or recrossing. It's capped where the step or its reverse would outrun the collisions of hard spheres 5 Å across. It's the forward rate alone, in the high-pressure limit, so a small molecule at a reactor's pressure can be far slower, and a surface far faster. The rates aren't checked against measurements, and an error of 10 kJ/mol changes one 8-fold at 300 °C. The methods share their entropies, whose error can be tenfold too, and isn't in the spread.", "200 °C": {"log10_of_the_rate_per_s": {"ωB97M-V": -17.3, "PBE0-D3(BJ)": -15.6, "r²SCAN-D4": -15.1, "ωB97M(2)": -17.7, "CCSD(T)": -17.4}, "spread_across_methods_in_powers_of_ten": 2.6, "in_ωB97M-V": {"set_by": "the saddle", "ΔH_kJ_per_mol": 275, "log10_of_the_prefactor_of_exp(−ΔH/RT)_per_s": 13.1}}, "300 °C": {"log10_of_the_rate_per_s": {"ωB97M-V": -11.9, "PBE0-D3(BJ)": -10.5, "r²SCAN-D4": -10.1, "ωB97M(2)": -12.2, "CCSD(T)": -12.0}, "spread_across_methods_in_powers_of_ten": 2.2, "in_ωB97M-V": {"set_by": "the saddle", "ΔH_kJ_per_mol": 275, "log10_of_the_prefactor_of_exp(−ΔH/RT)_per_s": 13.1}}, "400 °C": {"log10_of_the_rate_per_s": {"ωB97M-V": -8.1, "PBE0-D3(BJ)": -7.0, "r²SCAN-D4": -6.6, "ωB97M(2)": -8.4, "CCSD(T)": -8.2}, "spread_across_methods_in_powers_of_ten": 1.8, "in_ωB97M-V": {"set_by": "the saddle", "ΔH_kJ_per_mol": 275, "log10_of_the_prefactor_of_exp(−ΔH/RT)_per_s": 13.2}}}, "species": [{"species": "SiH3(NMe2)", "name": "(dimethylamino)silane", "formula": "C2H9NSi", "spin": "singlet", "starts_relaxed": {"by the learned potential": 16, "by DFT, until clearly higher": 1}, "in_PBE0-D3(BJ)": {"bonds_to_the_centre": [{"ligand": "H", "count": 2, "distances_Å": {"Si–H": 1.485}, "bond_order": 0.95, "relaxed_force_constant_N_per_m": 281, "ligand's_intrinsic_charge_e": -0.14}, {"ligand": "H", "count": 1, "distances_Å": {"Si–H": 1.497}, "bond_order": 0.89, "relaxed_force_constant_N_per_m": 265, "ligand's_intrinsic_charge_e": -0.17}, {"ligand": "NMe2", "count": 1, "distances_Å": {"Si–N": 1.717}, "bond_order": 0.89, "relaxed_force_constant_N_per_m": 412, "ligand's_intrinsic_charge_e": -0.34}], "angles_degrees": {"H–Si–H": [107, 111], "H–Si–N": [108, 115]}, "centre's_charge_e": {"intrinsic": 0.79, "Bader": 2.82}, "dipole_moment_D": 0.99, "highest_filled_level_eV": -6.41, "orbital_gap_eV": 6.18, "zero_point_energy_kJ_per_mol": 281.1, "entropy_at_298_K_J_per_mol_K": 327, "strongest_harmonic_infrared_bands_[cm⁻¹,km/mol]": [[968, 325], [2151, 180], [2220, 212], [2979, 172], [3036, 86]], "atoms_Å": "Si 0.000 0.000 0.000; H 1.005 0.355 1.035; H -0.252 1.139 -0.920; H 0.577 -1.113 -0.817; C -2.717 -0.408 0.069; N -1.474 -0.368 0.800; C -1.480 -1.180 1.992; H -3.546 -0.082 0.707; H -2.961 -1.416 -0.300; H -2.676 0.263 -0.791; H -0.539 -1.070 2.533; H -1.625 -2.249 1.778; H -2.289 -0.866 2.663"}}, {"species": "SiH2", "name": "silylene", "formula": "H2Si", "spin": "singlet", "spins_tried": ["singlet", "triplet"], "starts_relaxed": {"by the learned potential": 14, "by DFT, until clearly higher": 6}, "in_PBE0-D3(BJ)": {"bonds_to_the_centre": [{"ligand": "H", "count": 2, "distances_Å": {"Si–H": 1.525}, "bond_order": 0.98, "relaxed_force_constant_N_per_m": 239, "ligand's_intrinsic_charge_e": -0.12}], "angles_degrees": {"H–Si–H": [91]}, "centre's_charge_e": {"intrinsic": 0.23, "Bader": 1.36}, "dipole_moment_D": 0.16, "highest_filled_level_eV": -6.89, "orbital_gap_eV": 3.77, "zero_point_energy_kJ_per_mol": 30.5, "entropy_at_298_K_J_per_mol_K": 208, "strongest_harmonic_infrared_bands_[cm⁻¹,km/mol]": [[1009, 74], [2042, 479]], "atoms_Å": "Si 0.000 0.000 0.000; H -1.239 -0.856 0.246; H 0.580 -1.053 -0.939"}}, {"species": "HNMe2", "name": "dimethylamine", "formula": "C2H7N", "smiles": "CNC", "spin": "singlet"}], "run_times": ["search over shapes, conformers and spins, with the learned potential OrbMol-v2, 3 runs (3 to 13 atoms): 11 to 16 s each on 4 vCPUs (AMD EPYC).", "PBE0-D3(BJ) relaxations and vibrations, in the DFT code, 3 runs (3 to 13 atoms): 17 to 25 s each on 4 vCPUs (AMD EPYC, Intel Xeon).", "single points in four functionals, with PBE0's charges and bond orders, in the DFT code, 4 runs (3 to 13 atoms): 11 to 64 s each on 4 vCPUs (AMD EPYC).", "CCSD(T) in a triple-zeta basis, and MP2 in a quadruple-zeta one, in the DFT code, 2 runs (13 atoms): 14 to 29 s each on 16 vCPUs (AMD EPYC).", "CCSD(T) in a triple-zeta basis, and MP2 in a quadruple-zeta one, in the DFT code (3 atoms): 5 s on 4 vCPUs (AMD EPYC).", "CCSD(T) in a triple-zeta basis, and MP2 in a quadruple-zeta one, in the DFT code (10 atoms): 11 s on 8 vCPUs (AMD EPYC).", "search for the saddle point, with the learned potential OrbMol-v2 (13 atoms): 124 s on 4 vCPUs (AMD EPYC).", "PBE0-D3(BJ) saddle search and vibrations, in the DFT code (13 atoms): 73 s on 4 vCPUs (AMD EPYC)."]}